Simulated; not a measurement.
{"formula": "Ba2LaNbO6", "space_group": "I4/m", "property": "refractive index and optical absorption", "method": {"name": "r²SCAN by independent particles, moved to HSE06's gap, without excitons, local fields, phonons or spin–orbit coupling", "program": "dft", "known_error": "In our tests on 54 crystals with direct gaps over 1.2 eV, it missed the refractive index measured below the gap by 3% on average, while Abbe numbers were about a quarter too high, and absorption near the edge was often only half the measured."}, "notes": ["r²SCAN misplaces the f levels of La, so the transitions from or to them are unreliable.", "The onsets share the error of HSE06's gap. In our tests on 35 oxides of early transition metals to which it gave over 4 eV, HSE06's gap was always wider than the measured one, mostly an edge of absorption, by 1.0 eV on average.", "Coordinates of k are in the reciprocal axes of the conventional cell.", "The remaining notes are on the crystal's structure and ground state.", "In a wide-gap oxide of Ti, V, Nb, Ta, Mo or W, the gap in r²SCAN is typically 0 to 15% below the measured edge of absorption, by our tests."], "values": {"refractive_index_at_long_wavelengths": 2.06, "electronic_permittivity": 4.25, "refractive_index_at_589_nm": 2.11, "refractive_index_at_589_nm_by_polarisation": {"across c": 2.1, "along c": 2.12}, "birefringence_at_long_wavelengths": 0.021, "birefringence_at_589_nm": 0.022, "abbe_number": 31, "onset_of_direct_absorption_at_1_per_μm_eV": 4.85, "onset_above_band_gap_eV": 0.28, "onset_of_direct_absorption_at_10_per_μm_eV": 5.38, "direct_absorption_at_589_nm_per_μm": 0, "efficiency_of_an_ideal_solar_cell_0.5_μm_thick_by_direct_absorption_percent": 0.0}, "structure": {"cell": {"a": 6.075, "c": 8.765}, "sites": [["Ba", "4d", 0, 0.5, 0.25], ["La", "2a", 0, 0, 0], ["Nb", "2b", 0, 0, 0.5], ["O", "4e", 0, 0, 0.271], ["O", "8h", 0.2201, 0.326, 0]], "relaxed_in": "r²SCAN", "starting_structure": "a guess, made by putting other elements into another crystal's structure, and relaxing or resizing it with learned potentials"}, "ground_state": {"method": "r²SCAN", "program": "dft", "energy_above_hull_meV_per_atom": 0, "magnetic_order": "none"}, "notes_on_the_results": {"notes": ["Every transition is moved up by 0.96 eV, which makes the least direct gap 4.68 eV, as in HSE06. The band gap in HSE06 is 4.57 eV, and without phonons nothing is absorbed between the two.", "The transition across r²SCAN's least direct gap, at the zone-boundary point k = (0.5, 0.5, 0), is forbidden or nearly so: its Kane energy 2|p|²/m is under 0.01 eV. The first transition at that point whose mean Kane energy is 1 eV or more lies 1.25 eV higher.", "The polarisations' onsets lie close together: their spread, from where one reaches 1 per μm to where all do, is 0.02 eV.", "Up to 12 eV, the mean ε₂, smoothed, has peaks of 8.0 at 6.1 eV and 5.3 at 8.2 eV."]}, "run_times": {"this_property": ["HSE06 single point with band energies (10 atoms, 3×3×3 k-mesh, bands at 7 k-points): 13 s on 16 vCPUs (AMD EPYC).", "r²SCAN single point with independent-particle optics, 2 runs (10 atoms, 5×5×5 k-mesh): 9 s (1 k-point for the optics, 46 empty bands) and 2.0 min (61 empty bands) on 4 vCPUs (AMD EPYC).", "Together these used 12 vCPU-minutes."]}}